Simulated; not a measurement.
{"formula": "Ba3SrZn2", "space_group": "P4/mmm", "property": "plasma frequency and Fermi velocity", "method": {"name": "r²SCAN", "program": "The DFT code and BoltzTraP2 26.3.1", "known_error": "In our tests on 28 metals, its plasma frequencies missed the measured ones by 13% in the median and were mostly too high, most of all in the magnets Fe and FeSn, at 1.7 and 2.6 times the measured."}, "notes": ["BoltzTraP2 interpolated the bands from 225 irreducible k-points. The sums over the Fermi surface are at 300 K, without spin–orbit coupling. The plasma frequency is Drude's, unscreened. All electrons are taken to have one mean free path λ, which isn't calculated. Correlations that make electrons heavier are left out.", "These are the figures of the magnetic order that is given, and can change much with that order."], "caution": "The crystal's structure or ground state is in some doubt; see the notes after the results.", "values": {"plasma_frequency_eV": 2.61, "rms_fermi_velocity_1e5_m_per_s": 3.81, "resistivity_times_mean_free_path_1e-16_ohm_m2": 29.1, "lowest_plasma_frequency_eV": 1.97, "highest_plasma_frequency_eV": 2.88, "resistivity_times_mean_free_path_along_best_axis_1e-16_ohm_m2": 24.0, "resistivity_times_mean_free_path_along_worst_axis_1e-16_ohm_m2": 51.0, "spin_polarisation_of_current_percent": 6}, "structure": {"cell": {"a": 4.144, "c": 14.92}, "sites": [["Ba", "1a", 0, 0, 0], ["Ba", "2g", 0, 0, 0.265], ["Sr", "1d", 0.5, 0.5, 0.5], ["Zn", "2h", 0.5, 0.5, 0.1395]], "relaxed_in": "r²SCAN", "starting_structure": "a calculated one from the Alexandria database"}, "ground_state": {"method": "r²SCAN", "program": "dft", "energy_above_hull_meV_per_atom": 27, "magnetic_order": "ferromagnetic", "kind_of_order_is_decided_in_this_method": false}, "notes_on_the_results": {"notes": ["The plasma frequency is 2.88 eV in the ab plane and 1.97 along c, with a root mean square of 2.61.", "The resistivity times λ is 24.0 × 10⁻¹⁶ Ω m² in the ab plane and 51.0 along c, with a harmonic mean of 29.1.", "The mean plasma frequency is 1.90 eV for the majority spin and 1.79 eV for the minority spin, which add in squares. In these sums the two spins have 0.32 and 0.45 states per eV and atom, with root-mean-square velocities of 4.29 and 3.42 × 10⁵ m/s. With one relaxation time, the current's spin polarisation is 6%, in favour of the majority spin.", "The remaining notes are on the crystal's structure and ground state.", "Another structure of this formula, one from OQMD in space group P4mm, lies 23 meV per atom below the crystal.", "The magnetic order is undecided, since no order with opposed spins was tried. DFT often gives a metal weak moments that the real one lacks, so this one's may not be real."]}, "run_times": {"this_property": ["r²SCAN single point with band energies, 5 runs (6 atoms, 392 k-points, spin-polarised): from 19 s (bands at 44 k-points) to 43 s (bands at 320 k-points) on 16 vCPUs, summing to 2.6 min.", "BoltzTraP2, band interpolation and Boltzmann transport, 3 runs (6 atoms): from 3 s (12 bands, 44 irreducible k-points) to 5 s (13 bands, 225 irreducible k-points) on 4 vCPUs (AMD EPYC), summing to 13 s.", "Together these used 42 vCPU-minutes."]}}